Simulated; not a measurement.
{"formula": "BaMg2Ag2", "space_group": "I4/mmm", "property": "orbital make-up of the electronic states", "method": {"name": "r²SCAN, with Löwdin's projections of the states", "program": "our DFT code", "known_error": "In our tests on 61 crystals, our DFT code and VASP agreed within 0.05 eV on a centre and 1 point on a share nine times in ten, but another choice of orbitals often changes a share by 10 to 60% of itself, and typically moves a centre by 0.1 eV, or by 0.3 for an early metal's d and 0.7 for a metal's p."}, "notes": ["Our DFT code projects the states on free atoms' orbitals, made orthogonal by Löwdin's method, and our own script averages over energy, so counts and shares are approximate.", "A shell's centre is the mean energy of the middle 80% of its filled states, over all its element's atoms, and its marks are the means around their 10% and 90% points. Its count includes its share of the bonds, so a formally empty shell has one too.", "Energies are from the Fermi level, and states are counted down to −12 eV, or −17 for Ba 5p. A shell may have gaps between its marks, so its centre is a mean and needn't be a level. Weight in a distant band can pull a mark far out, and the centre too.", "Densities of states are of both spins, and are converged to about 5%, except beside narrow peaks and in dips. Those at the Fermi level are averaged over about 0.1 eV, so beside a steep edge they take in its tail.", "The empty d shell of Ba is projected on for the shares, and not for the counts.", "The d shell of Ba is wide enough to take in part of the neighbours' states, so its weight at the Fermi level can be too high.", "These states are calculated without spin–orbit coupling, which would split Ba 5p.", "The remaining notes are on the crystal's structure and ground state.", "Another structure of this formula, one from OQMD in space group I4/mmm too but with its atoms arranged differently, lies 64 meV per atom below the crystal."], "caution": "Some of these results are doubtful; see the notes after them.", "structure": {"cell": {"a": 5.107, "c": 10.527}, "sites": [["Ba", "2a", 0, 0, 0], ["Mg", "4e", 0, 0, 0.3514], ["Ag", "4d", 0, 0.5, 0.25]], "relaxed_in": "r²SCAN", "starting_structure": "a calculated one from the Alexandria database"}, "values": {"filled_shells": {"Ba 5p": {"electrons_per_atom": 6.0, "centre_eV": -14.14, "lower_mark_eV": -14.2, "upper_mark_eV": -14.1}, "Ag 4d": {"electrons_per_atom": 9.9, "centre_eV": -5.11, "lower_mark_eV": -5.5, "upper_mark_eV": -4.8}}, "states_at_the_fermi_level_per_eV_per_atom": 0.44, "mean_states_per_eV_per_atom_in_ranges_from_the_fermi_level": {"−1.5 to 0 eV": 0.38, "−0.3 to 0 eV": 0.51, "0 to 0.3 eV": 0.49, "0 to 1.5 eV": 0.6}, "shares_at_the_fermi_level_percent": {"Ba 5d": 33, "Ag 4d": 2, "the rest": 65}, "states_at_the_fermi_level_per_eV_per_atom_of_its_element": {"Ba 5d": 0.73, "Ag 4d": 0.023}}, "ground_state": {"method": "r²SCAN", "program": "our DFT code", "energy_above_hull_meV_per_atom": 78, "magnetic_order": "none"}, "notes_on_the_results": {"notes": ["Within 1.5 eV of the Fermi level the density of states, per eV and atom and averaged over about 0.1 eV, is highest (0.80) at +0.45 eV. Within 1.5 eV of the Fermi level it is lowest (0.28) at −0.60 eV.", "The rest of the states lies in shells that aren't named, such as most elements' outer s, or in no orbital, as between the atoms. At the Fermi level it is so large that the named shells are a poor description. Most metals' empty p shells aren't projected on, so their neighbours' counts and shares take in part of that weight."]}, "run_times": {"this_property": ["Our DFT code, r²SCAN single point with density of states, 2 runs (5 atoms, 8×8×8 k-mesh, 14×14×14 k-mesh for the density of states): 36 to 40 s each on 4 vCPUs (Intel Xeon).", "Of these, the runs added for the analysis of the shells (methods run: r²SCAN) used 2.7 vCPU-minutes.", "Of these, the runs added for the analysis of the Fermi level (methods run: r²SCAN) used 2.4 vCPU-minutes.", "A calculation may also rest on runs that weren't added for it."]}}